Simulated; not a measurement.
{"film": "amorphous InGaZnO₄ of low density (5.53 g/cm³)", "defect": "a doubly ionised oxygen vacancy", "series": "Oxygen vacancies in whole cells of amorphous In–Ga–Zn oxides, from film to film", "method": "Plane-wave PAW DFT in our DFT code, at the one k-point (¼, ¼, ¼) and at the film's own fixed lattice. r²SCAN found the structures, with the middle of a smooth cutoff at 330 eV in the searches and then at 540 eV. HSE06, DD-PBE0 and HISS are single points at those structures, at 510 eV. DD-PBE0 has 1/ε∞ = 0.292 of exact exchange, by the film's calculated ε∞, and HISS is a double range-separated hybrid. An even number of electrons was relaxed without spin, and then tested for a lower magnetic state in r²SCAN, but not in the hybrids. \"HSE06, relaxed\" has each structure converged again in HSE06. The search alone was at the k-point (½, ½, ½). A site is named by the metals about its O in the perfect film. A vacancy's site is the O's place that is left over when all O are matched to those by the least movement. The vacancy was relaxed at every O, and again with each near O halfway into it. Further starts came from a learned potential, which relaxed nine hard shakes at every O, and annealed the 16 lowest sites for 16 ps at up to 900 K. The neutral vacancy was relaxed at every O and about the lowest ionised forms, with metals drawn together, but had no anneal of its own, which may raise the level. A neutral form counts only if it keeps its electrons, though one that gives them to the conduction band may lie lower. A minimum or a hop wasn't kept if its atoms that move over 0.5 Å (16 or more, for a neutral form) form a chain across the cell, and so join their own images. A glass can relax for good when it's disturbed. So at low or limiting minima the defect was undone and the film relaxed, and any gain of over 0.05 eV was added back there, and at each minimum that is nearer to that film than to the first. That test can miss a gain, so a low site may still owe some of its depth to one. It can also find a gain that a form hadn't taken, which puts that form too high. A vacancy's O was put back in its own place and in other holes, 24 of them for the lowest sites. A minimum's chain across the cell was counted from the first film. But once the search had ended, up to two refused minima of charge +2 were tested further, if they lay over 0.05 eV under the lowest and had no chain as counted from a film that had relaxed for good. Each was kept if it stayed that low after more tests for a gain, and also after allowing for its change against plain vacancies in a cell four times as large. A gain that those tests found was also added back at any kept minimum that is nearer to its film than to every earlier one. The table's energies are r²SCAN single points at 540 eV on the search's structures. An O's lowest minimum may also be one that the search for hops came upon, and the low sites were searched hardest. The cell's lowest were relaxed again at 540 eV. A linear fit of ours, of the hybrids' energies to interatomic distances, then picked any further minima of charge +2 that a hybrid might put under the lowest, and up to three of those were converged too. One was passed over if it lay in another relaxed film, or if its own or a neighbour's undoing showed a gain in r²SCAN, or by that fit one of over half its depth in a hybrid. No value is the fit's. A formation energy has the Fermi level at the same method's conduction edge, with the atoms at rest, counts O from ½O₂ and H from ½H₂, and has Kumagai and Oba's correction for a charge's images, as the mean over the cell's converged structures at that charge. The level is the Fermi level at which the lowest forms that were found at the two charges tie, wherever they lie in the cell. It's counted from that edge, so one in the gap is negative. Lengths, charges and harmonic wavenumbers are r²SCAN's. In, Ga and Zn count as bonded to O within 2.65, 2.35 and 2.5 Å, and to H within 2.45, 2.2 and 2.25. A bond to O is broken or made if it passes that by 0.15 Å on both sides.", "film's_making": "The film is modelled by 8 cubic, periodic and stoichiometric cells of 168 atoms, with no surface and no hydrogen of their own. A learned potential cooled each from a melt, at 10 K/ps from 1,900 to 700 K, in a swollen box that it then released, which left it less dense, with wider voids. r²SCAN relaxed the cells to zero pressure, though a cube keeps a shear stress of about 1 GPa, and aged them: it put a vacancy (neutral, and +2) or a proton at each O, or a hydride beside each metal atom, relaxed, undid that and relaxed again, and kept any form that was over 0.04 eV lower with no O–O or metal–metal bond. A wider search can still find lower ones. A sputtered or ALD film isn't made so, and its structure may differ.", "known_errors": "In six cells of different compositions, r²SCAN's search for the ionised vacancy went on with more starts at every O, about 65% more hops and a longer anneal at 1,000 K, which lowered the lowest site in two, by 0.05 and 0.15 eV (2 and 10% of the long-range barrier). None of those cells was of lowered density. A minimum that is nearer to several relaxed films than to the first takes the greatest of their gains, which may be too much. At the search's own sites every method takes r²SCAN's gain, which the lowest has in about a third of the cells. Some of a site's depth in a hybrid may be a gain of the film's that r²SCAN lacks. The remaining tests were of defects at single sites in such films. Forms in five compositions were relaxed again in cells eight times as large, in r²SCAN at the lower cutoff and with no new search. Some bare vacancies then gave their electrons to the band, and fell by 0.4 to 1.5 eV (30% of r²SCAN's gap or more), so the small cell can hold forms that a film wouldn't. They were all three neutral ones whose filled level lay within 0.3 eV of the conduction edge, three of 13 from there to 0.7, and seven of nine at +1 within 0.6, but none of 13 deeper forms. With electrons kept at the defect, 39 levels moved by 0.05 eV (root mean square; 4% of that gap), and 81 formation energies by 0.06, but 20 others, in which more than five atoms move over 0.5 Å, by 0.18 (15%). At the same structures, 16 r²SCAN levels differed in VASP by 0.04 eV, and 40 formation energies by 0.07 (root mean squares; 3 and 5% of the gap). From each method's conduction edge, 29 levels lay on average 0.57 eV higher in r²SCAN than in the RPA with G₀W₀'s edge, and 0.40 higher in HSE06 (19 and 14% of G₀W₀'s gap). DD-PBE0's and HISS's differed from the RPA's by 2 and 5% of it (root mean squares), though their gaps are 17% wider.", "lab_check": "We found no measured thermodynamic level or formation energy of this defect in an amorphous film, so those and their trends with composition are unchecked. In crystalline ZnO, each method makes the vacancy deep, with no stable +1 charge, as is observed. Its filled level's depth there was 32% (1.0 eV) less than its absorption peak's energy in HSE06, which misses our bar of 0.8 eV, and 9 to 11% less in DD-PBE0 and HISS. With no bar set, 53 neutral vacancies' filled levels in amorphous InGaZnO₄ were compared with the mean optical depths of states in two sorts of transistor, which were put down to vacancies only by comparison with DFT. On average HSE06's were 17 and 31% too shallow, DD-PBE0's 36 and 13% too deep, and HISS's within 15%. HSE06's gap of amorphous InGaZnO₄ is 21% under measured ones, and DD-PBE0's and HISS's are 8 to 9% over.", "cell": {"name": "cell 5", "atoms": "In24 Ga24 Zn24 O96", "side_Å": 13.09, "film's_density_g/cm³": 5.53, "defects_per_cm³": "4e+20"}, "table_in_r²SCAN": {"columns": "the O that was taken out and its metals; after a plain relaxation, the O whose place is vacant, the furthest move of an atom in Å and the energy; and the energy of the lowest minimum that was found with the first O's place vacant. Energies are in eV, over the table's lowest.", "rows": ["73 GaZn2 73 1.2 1.52 1.52", "74 GaZn2 74 0.6 2.11 1.89", "75 InZn3 103 2.1 0.89 none", "76 InGaZn 76 0.7 3.04 3.04", "77 InZn3 97 2.9 0.36 2.13", "78 InGa2 78 0.9 1.56 0.48", "79 InGaZn2 145 2.5 1.45 0.30", "80 InGaZn 80 0.9 1.90 0.76", "81 In4 81 0.5 1.17 1.07", "82 InGa2Zn 82 1.0 3.04 3.04", "83 InGa2 85 3.0 0.54 1.33", "84 In4 84 0.4 1.05 0.41", "85 In3 85 0.4 0.54 0.19", "86 InGa2Zn 86 1.1 1.40 1.36", "87 In3Ga 125 1.6 1.33 1.26", "88 In2Ga 88 1.1 1.93 1.44", "89 Ga2Zn 89 1.4 1.42 1.40", "90 In4 90 1.2 1.59 1.42", "91 GaZn3 91 1.6 0.50 0.47", "92 In2GaZn 167 2.9 0.81 none", "93 InGa2 93 1.3 2.20 2.20", "94 Ga2 94 0.7 2.14 2.14", "95 In2Ga 132 2.0 0.45 1.31", "96 In2GaZn 96 1.0 1.38 1.02", "97 GaZn3 97 1.0 0.22 0.04", "98 In3Ga 98 0.8 1.23 1.18", "99 In2Ga 99 1.2 1.35 1.35", "100 In2GaZn 100 1.2 1.20 1.20", "101 In2Ga2 101 0.8 2.32 1.92", "102 InGa2Zn 102 1.4 1.26 1.26", "103 In2Zn2 103 1.2 0.25 0.02", "104 GaZn3 97 1.8 0.61 1.33", "105 InGa2 105 1.1 1.75 1.75", "106 In2GaZn 106 1.3 1.48 1.48", "107 GaZn2 107 1.0 1.85 1.79", "108 InGa2 108 1.1 0.88 0.78", "109 GaZn2 109 1.3 1.07 1.07", "110 InGa2Zn 97 1.6 0.22 0.64", "111 In2GaZn 111 1.3 2.92 2.68", "112 GaZn3 112 0.8 0.57 0.46", "113 In2Ga 113 1.2 1.14 1.14", "114 In2GaZn 114 1.4 1.97 1.97", "115 In2GaZn 115 0.9 3.25 3.25", "116 InGaZn2 116 0.8 1.72 1.29", "117 In4 117 0.6 1.56 1.43", "118 Ga2Zn 118 1.2 1.61 1.61", "119 In2GaZn 119 1.4 2.30 2.30", "120 Ga3 120 0.8 2.11 2.04", "121 In3Zn 103 2.4 0.25 1.31", "122 Ga2Zn 139 1.6 1.06 0.92", "123 InGa2 123 1.3 0.90 0.22", "124 In3Zn 85 2.5 0.54 none", "125 In2Ga 125 1.0 0.66 0.31", "126 In2Ga 126 0.7 2.78 2.13", "127 GaZn3 127 1.3 1.74 1.74", "128 InGaZn 128 1.2 1.97 1.91", "129 Ga2Zn 129 1.2 2.40 1.14", "130 GaZn3 130 0.8 1.57 1.19", "131 In3Zn 85 2.7 0.54 1.08", "132 In3Zn 132 0.9 1.04 0.45", "133 In2Ga 133 0.9 3.10 3.10", "134 In2Ga 134 1.4 1.35 0.81", "135 GaZn2 135 1.0 1.58 1.12", "136 In2Zn 136 1.0 2.01 1.70", "137 InGa2 137 1.2 1.57 1.57", "138 In2GaZn 138 0.9 1.46 1.46", "139 Zn4 139 0.8 0.57 0.00", "140 In2Zn2 140 1.2 1.34 0.92", "141 InZn2 141 0.8 0.64 0.61", "142 InGa2 142 1.0 3.30 3.29", "143 In2Zn 143 1.3 1.09 0.16", "144 Ga2Zn 144 0.5 3.88 3.88", "145 InGaZn2 145 0.8 0.97 0.97", "146 InGa2 146 0.8 1.92 1.92", "148 InGa2 148 1.4 1.58 1.58", "149 InGaZn 149 1.1 1.62 1.62", "150 In3Zn 150 0.8 1.85 1.76", "151 In2Zn2 151 0.9 1.68 1.65", "152 In2Zn2 152 1.0 1.16 1.16", "153 InZn3 153 0.7 1.53 0.99", "154 InGaZn 154 0.6 1.97 1.97", "155 In3 155 0.4 1.42 1.42", "156 Ga2Zn2 156 1.5 1.63 1.63", "157 Ga2Zn 157 1.4 1.69 1.20", "158 InGa2 158 1.4 1.55 1.39", "159 InGaZn 159 2.1 1.88 1.19", "160 In2Ga 167 1.6 0.92 2.51", "161 In2Zn 161 0.9 1.48 1.36", "162 InGaZn2 162 0.8 0.92 0.57", "163 InGaZn 163 0.5 2.98 2.56", "164 Ga2Zn 164 1.1 1.64 0.08", "165 GaZn2 165 0.8 3.13 2.40", "166 GaZn3 166 1.4 1.25 1.20", "167 InGaZn 167 1.0 0.81 0.42"], "after_a_plain_relaxation": {"mean_eV": 1.51, "standard_deviation_eV": 0.77, "mean_by_metals_eV": {"In3Zn": "0.84 at 5 sites", "GaZn3": "0.92 at 7 sites", "InZn3": "0.93 at 3 sites", "In2Zn2": "1.11 at 4 sites", "InGaZn2": "1.27 at 4 sites", "In4": "1.34 at 4 sites", "InGa2Zn": "1.48 at 4 sites", "In2Ga": "1.52 at 9 sites", "In2Zn": "1.53 at 3 sites", "InGa2": "1.61 at 11 sites", "In2GaZn": "1.86 at 9 sites", "GaZn2": "1.88 at 6 sites", "Ga2Zn": "1.96 at 7 sites", "InGaZn": "2.02 at 8 sites"}}}, "O_whose_plain_relaxation_failed_or_spanned_the_cell": {"In2Ga": 1, "In2Zn": 1}, "cell's_gap_eV": {"r²SCAN": 1.24, "HSE06": 2.42, "DD-PBE0": 3.53, "HISS": 3.3, "HSE06, relaxed": 2.49}, "lowest_at_charge_+2": [{"site": "O 139 (Zn4)", "its_metals_in_the_perfect_film_(and_how_many_O_each_has)": "Zn at 1.87 Å (6 O), Zn at 1.93 Å (4 O), Zn at 1.96 Å (4 O), Zn at 2.02 Å (5 O)", "film's_change": {"furthest_move": "Zn by 2.25 Å", "move_over_0.5_Å": "5 Zn, 9 O and 1 Ga", "bonds_broken": "2 In–O, 1 Ga–O and 5 Zn–O", "bonds_made": "2 In–O, 1 Ga–O and 10 Zn–O"}, "atoms_within_3.5_Å_xyz": "Zn -1.76 0.61 0.42; O -1.46 -1.30 -0.07; Zn 0.03 -1.49 1.29; Zn -0.06 -1.63 -1.48; O -1.09 -0.42 2.42; O 0.99 -2.60 -0.11; O -1.24 2.50 0.60; O 1.33 2.22 -1.36; O 0.86 -0.56 -2.75; O 2.10 -0.75 1.94; Ga 0.91 1.27 -2.87; O -2.90 1.13 -1.23; Ga 0.04 3.32 -0.53", "formation_energy_eV": {"r²SCAN": 2.33, "HSE06": 2.59, "DD-PBE0": 3.59, "HISS": 3.64, "HSE06, relaxed": 2.66}, "notes": ["Here or in a minimum beside it the film itself has relaxed for good, for which 0.96 eV, from the search, was added to every method's energy."]}, {"site": "O 103 (In2Zn2)", "its_metals_in_the_perfect_film_(and_how_many_O_each_has)": "Zn at 1.93 Å (4 O), In at 2.03 Å (5 O), In at 2.23 Å (6 O), Zn at 2.37 Å (6 O)", "film's_change": {"furthest_move": "O by 1.36 Å", "move_over_0.5_Å": "8 O and 3 Zn", "bonds_broken": "1 Ga–O and 7 Zn–O", "bonds_made": "2 In–O and 5 Zn–O"}, "formation_energy_eV": {"r²SCAN": 2.35}, "notes": ["Here or in a minimum beside it the film itself has relaxed for good, for which 0.12 eV, from the search, was added to every method's energy."]}], "lowest_at_charge_0,_from_214_starts": [{"site": "O 95 (In2Ga)", "trapped_electrons": {"in_a_bond_whose_level_is_mixed_with_r²SCAN's_highest_valence_state,_or_lies_under_it": "In with 3 O (and gains 0.66 e), In with 3 O (and gains 0.50 e)", "closest_of_those_metals": "In–In at 2.71 Å, against 3.48 in the perfect film"}, "film's_change": {"furthest_move": "Ga by 0.78 Å", "move_over_0.5_Å": "1 Ga, 2 In, 2 O and 1 Zn", "bonds_broken": "3 In–O and 1 Zn–O", "bonds_made": "2 In–O and 1 Ga–O"}, "atoms_within_3.5_Å_xyz": "In -1.19 0.68 -0.15; In 1.31 0.43 0.87; O 1.67 -1.78 0.20; Ga 0.35 -2.45 -0.90; O -0.07 -1.41 -2.34; O -2.64 -0.45 -1.12; O -1.12 -2.78 0.20; O 1.33 2.60 -1.15; O -1.69 2.56 -0.85; O -2.50 1.39 1.45; O 1.22 -0.09 2.97; O 0.65 2.74 2.08; Ga 0.02 0.01 -3.50", "formation_energy_eV": {"r²SCAN": 2.77, "HSE06": 2.55, "DD-PBE0": 2.64, "HISS": 3.01, "HSE06, relaxed": 2.54}}, {"site": "O 95 (In2Ga)", "trapped_electrons": {"of_the_highest_filled_level": "In with 4 O has 19% (and gains 0.59 e), In with 3 O has 18% (and gains 0.55 e)", "closest_of_those_metals": "In–In at 2.72 Å, against 3.48 in the perfect film"}, "film's_change": {"furthest_move": "Ga by 0.95 Å", "move_over_0.5_Å": "1 Ga and 1 In", "bonds_made": "1 Ga–O"}, "formation_energy_eV": {"r²SCAN": 2.82, "HSE06": 2.65, "DD-PBE0": 2.74, "HISS": 3.11, "HSE06, relaxed": 2.65}}], "level_(+2/0)_from_the_conduction_edge_eV": {"r²SCAN": 0.22, "HSE06": 0.06, "DD-PBE0": -0.35, "HISS": -0.07, "HSE06, relaxed": 0.03}, "methods_agree_on_its_sign": false, "notes": ["The defect was undone at 63 minima of charge +2, and gains of up to 1.33 eV were added back at 150 of all 638.", "In the search's r²SCAN a refused minimum lay 0.42 eV (31% of the long-range barrier) under the lowest site, in a film that had relaxed for good, with the gain that was then known added back. It wasn't kept, as its own or a neighbouring minimum's test found a still lower film, though it may not have taken all that gain.", "In the search's r²SCAN a refused minimum lay 0.12 eV (9% of the long-range barrier) under the lowest site, in a film that had relaxed for good, with the gain that was then known added back. It wasn't kept, as after further tests for a gain it lay 0.05 eV under, and then rose by 0.09 in a cell four times as large.", "After those tests another refused minimum of that sort lay 0.05 eV (4% of the long-range barrier) under the lowest that is kept, in the search's r²SCAN. It didn't have the full tests, which most such minima fail."], "run_times": ["rough r²SCAN relaxations of a search, in our DFT code, 117 runs (167 atoms): 257 to 3,116 s each on 4 vCPUs (AMD EPYC, Intel Xeon).", "relaxations with a learned potential, and not DFT, 2 runs (167 atoms): 63 to 87 s each on one shared H100.", "anneals by molecular dynamics, and relaxations with a learned potential, and not DFT, 2 runs (167 atoms): 277 to 357 s each on one shared H100.", "r²SCAN single points at the search's sites, with the search for lower states, in our DFT code, 6 runs (167 atoms): 28 to 117 s each on one H100.", "r²SCAN single points at the search's sites, with the search for lower states, in our DFT code (167 atoms): 2,524 s on 8 vCPUs (AMD EPYC).", "r²SCAN relaxation and single point, in our DFT code, 10 runs (167 to 168 atoms): 160 to 671 s each on 8 vCPUs (AMD EPYC, Intel Xeon).", "single points in HSE06, DD-PBE0, HISS, with the search for lower states, in our DFT code, 8 runs (167 atoms): 47 to 61 s each on one H100.", "HSE06 relaxation and single point, in our DFT code, 5 runs (167 atoms): 22 to 36 s each on one H100.", "single points in HSE06, DD-PBE0, HISS, with the search for lower states, in our DFT code (168 atoms): 41 s on one H200.", "HSE06 relaxation and single point, in our DFT code (168 atoms): 25 s on one H200.", "rough r²SCAN relaxations of a search, in our DFT code (168 atoms): 53 s on 8 vCPUs (AMD EPYC).", "single points in r²SCAN, HSE06, DD-PBE0, HISS, with the search for lower states, in our DFT code (168 atoms): 127 s on one H200.", "single points in HSE06, with the search for lower states, in our DFT code (168 atoms): 36 s on one H200.", "single points in HSE06, DD-PBE0, HISS, with the search for lower states, in our DFT code, 9 runs (167 atoms): 647 to 2,491 s each on 16 vCPUs (AMD EPYC, Intel Xeon).", "HSE06 relaxation and single point, in our DFT code, 4 runs (167 atoms): 358 to 1,214 s each on 16 vCPUs (AMD EPYC, Intel Xeon).", "the whole cell's rough r²SCAN force constants, by finite differences, in our DFT code, 8 runs (167 atoms): 6,655 to 19,275 s each on 4 vCPUs (AMD EPYC, Intel Xeon).", "the whole cell's rough r²SCAN force constants, by finite differences, in our DFT code, 7 runs (167 atoms): 133 to 161 s each on one H100.", "r²SCAN saddle search and single point, in our DFT code, 8 runs (167 atoms): 214 to 707 s each on 8 vCPUs (AMD EPYC, Intel Xeon).", "HSE06 saddle search and single point, in our DFT code, 5 runs (167 atoms): 599 to 2,441 s each on 16 vCPUs (AMD EPYC, Intel Xeon).", "HSE06 saddle search and single point, in our DFT code, 3 runs (167 atoms): 39 to 48 s each on one H100.", "the molecule O₂ in each method, in our DFT code (2 atoms): 229 s on 8 vCPUs (AMD EPYC)."]}